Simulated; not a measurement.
{"formula": "Cs5Eu2F13", "space_group": "C2/m", "property": "band gap", "method": {"name": "HSE06, without phonons or spin–orbit coupling", "program": "dft", "known_error": "We have no test on trivalent europium, whose empty 4f level may set the gap, and in our tests on three chalcogenides of divalent europium, whose gaps start from 4f levels, HSE06 was 1 to 1.5 eV narrower than the measured gap."}, "notes": ["The least direct gap is taken within one spin.", "HSE06 with spin–orbit coupling isn't set up here for magnets.", "Spin–orbit coupling, which is left out, splits a partly filled f shell, and may change this gap markedly.", "Coordinates of k are in the reciprocal axes of the conventional cell.", "The remaining notes are on the crystal's structure and ground state.", "r²SCAN can make the volume of a compound of divalent Eu 5% too small. It also binds trivalent Eu too weakly, by about 0.6 eV for each Eu atom beyond its usual error, in our test against measurement.", "r²SCAN can choose the wrong magnetic order in a metal."], "caution": "The crystal's structure or ground state is in some doubt; see the notes after the results.", "values": {"band_gap_eV": 0.59, "gap_type": "indirect, but nearly direct", "valence_top_at": "zone-boundary point k = (0, 0, 0.5)", "conduction_bottom_at": "zone-boundary point k = (0.5, 0.5, −0.5)", "least_direct_gap_eV": 0.62, "least_direct_gap_at": "zone-boundary point k = (0.5, 0.5, −0.5)", "band_gap_with_spin_orbit_eV": null}, "structure": {"cell": {"a": 13.821, "b": 6.699, "c": 9.986, "beta": 97.58}, "sites": [["Cs", "2a", 0, 0, 0], ["Cs", "4i", 0.1502, 0, 0.4289], ["Cs", "4i", 0.2813, 0, 0.853], ["Eu", "4i", 0.4283, 0, 0.2768], ["F", "2d", 0, 0.5, 0.5], ["F", "8j", 0.0439, 0.2896, 0.2513], ["F", "8j", 0.131, 0.3026, 0.8964], ["F", "8j", 0.1718, 0.2931, 0.6439]], "relaxed_in": "r²SCAN", "starting_structure": "a guess, made by putting other elements into another crystal's structure, and relaxing or resizing it with learned potentials"}, "ground_state": {"method": "r²SCAN", "program": "dft", "energy_above_hull_meV_per_atom": 10, "band_gap_eV": 0.0, "magnetic_order": "ferromagnetic", "kind_of_order_is_decided_in_this_method": false}, "notes_on_the_results": {"notes": ["Both edges belong to the majority spin.", "The structure was relaxed as a metal's, since r²SCAN leaves it no gap.", "The remaining notes are on the crystal's structure and ground state.", "Its Eu has a moment of about 6 μB, which marks it as trivalent, or nearly so. The real trivalent ion has no moment in its ground state, since its orbital moment, which is left out here, cancels its spin. r²SCAN also puts its one empty majority-spin 4f level at or just above the Fermi level, which closes any real gap or makes it far too narrow.", "The magnetic order is undecided, since the lowest states are too close to rank with confidence.", "r²SCAN puts europium's filled 4f states too high, which often closes a gap, and then makes its magnetic order unreliable. In that functional the crystal's electrons nearly fill whole bands, so the real one may well be a semiconductor."]}, "run_times": {"this_property": ["HSE06 single point with band energies, 3 runs (20 atoms, 36 k-points, bands at 7 k-points, spin-polarised): 1.7 to 2.1 min each on 32 vCPUs (Intel Xeon), summing to 5.8 min.", "PBEsol+U single point, 2 runs (20 atoms, 9 k-points, spin-polarised): 19 to 23 s each on 4 vCPUs (Intel Xeon).", "PBEsol+U search for the lowest filling of the orbitals (20 atoms, 9 k-points, spin-polarised, light settings): 5.3 min on 4 vCPUs (Intel Xeon).", "Together these used 3.5 vCPU-hours."]}}